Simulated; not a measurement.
{"formula": "MoP", "space_group": "Pnma", "property": "electron–phonon coupling and superconductivity", "method": {"name": "Harmonic phonons and their coupling to the electrons by linear response in r²SCAN, without spin–orbit coupling, and then the isotropic Eliashberg equations, with an assumed μ* of 0.13, the conventional value (arXiv:cond-mat/9604124), which we take at the phonons' root mean square energy", "program": "dft", "known_error": "In our tests on 39 superconductors it gave 0.3 to 5.5 times the measured transition temperature, and typically 1.3 times, on 20 its λ was typically 1.5 times the value inferred from experiment, and a few metals that hardly superconduct, or don't, got transitions of up to 12 K."}, "notes": ["The mesh of phonons stands for a supercell 11 Å wide. The electrons' smearing of 0.4 eV, with which the phonons were calculated, can hide a weak charge-density wave. For the sums over the Fermi surface, the phonons and their coupling were interpolated onto a much denser mesh.", "With an eighth of the points on the mesh for the Fermi surface, λ comes out within 1%, and the transition within 0.1 K. The full mesh's density of states is within 3% of the converged one. The phonons' own mesh wasn't refined. At q = (0, 0.5, 0), q = (0, 0.5, 0.5), q = (0.5, 0, 0) and q = (0.5, 0, 0.5) in the reciprocal axes of the cell that is given, where a distortion would double the primitive cell, the phonons are merely interpolated, so an instability there could be missed.", "Our own script gets the gap at 0 K, which is Δ and not 2Δ, from the isotropic transition by Mitrović's fit, the coherence length from that gap, and the penetration depth from λ and the plasma energy, as means over directions for a crystal without defects."], "structure": {"cell": {"a": 5.721, "b": 3.251, "c": 6.246}, "sites": [["Mo", "4c", 0.0126, 0.25, 0.1888], ["P", "4c", 0.1862, 0.25, 0.5664]], "relaxed_in": "r²SCAN", "starting_structure": "a calculated one from the Alexandria database"}, "values": {"electron_phonon_coupling_lambda": 0.45, "lambda_by_the_element_that_moves": {"Mo": 0.32, "P": 0.14}, "three_lowest_branches_share_of_lambda_percent": 24, "most_strongly_coupled_share_of_the_zone_that_gives_half_of_lambda_percent": 43, "superconducting_temperature_K": 1.0, "superconducting_temperature_at_other_mu_star_K": {"0.10": 2.0, "0.16": 0.44}, "superconducting_temperature_anisotropic_K": 1.1, "superconducting_temperature_by_mcmillans_formula_K": 1.2, "superconducting_temperature_by_allen_and_dynes_formula_K": 1.2, "superconducting_gap_meV": 0.16, "gap_spread_percent": 48, "london_penetration_depth_nm": 69, "coherence_length_nm": 350, "sommerfeld_coefficient_with_phonon_enhancement_mJ_per_K2_per_mol_of_formula_units": 3.2, "states_of_both_spins_at_fermi_level_per_eV_per_atom": 0.47, "plasma_energy_eV": 3.5, "root_mean_square_fermi_speed_1e6_m_per_s": 0.38, "coupling_weighted_logarithmic_mean_phonon_energy_meV": 24, "coupling_weighted_root_mean_square_phonon_energy_meV": 27, "lambda_times_mean_square_phonon_energy_meV2": 340, "phonon_energy_below_which_half_of_lambda_lies_meV": 23, "highest_phonon_energy_meV": 51}, "measured": ["Measured on MoP (P-6m2): Sommerfeld coefficient 1.19 mJ/(K² mol of atoms) (from the heat capacity, on a single crystal)."], "ground_state": {"method": "r²SCAN", "program": "dft", "energy_above_hull_meV_per_atom": 99, "magnetic_order": "none"}, "notes_on_the_results": {"notes": ["The anisotropic transition temperature is from equations that let the gap vary over the Fermi surface, and follow the density of states away from the Fermi level. At a quarter of that temperature, the middle 90% of the states at the Fermi level have gaps of 0.13 to 0.21 meV, a spread of 48% of their mean.", "The remaining notes are on the crystal's structure and ground state.", "The crystal lies 99 meV per atom above another structure of this formula, a measured one (COD 1539074) in space group P-6m2."]}, "run_times": {"this_property": ["r²SCAN single point, 2 runs (8 atoms): 5 s (90 k-points) and 12 s (792 k-points) on 4 vCPUs (AMD EPYC).", "r²SCAN relaxation (8 atoms, 320 k-points, 6 steps): 8 s on 16 vCPUs (AMD EPYC).", "r²SCAN DFPT electron–phonon coupling with its ground state, Boltzmann resistivity and Eliashberg equations (8 atoms, 324 k-points, 12-point q-mesh, 6,144-point fine k- and q-mesh): 17 min on 60 vCPUs (Intel Xeon).", "Together these used 17 vCPU-hours."]}}